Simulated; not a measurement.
{"formula": "CaNi2Al8", "space_group": "Pbam", "property": "surface energy and work function", "of": {"face": "(1 1 0)", "terminations": ["2 Al (out of 3 Al), with Al at 0.59 Å beneath it as cut", "Al, with Al (out of 3 Al) at 0.21 Å and Al at 0.66 Å beneath it as cut"]}, "method": {"name": "r²SCAN on a slab", "program": "dft", "known_error": "In our r²SCAN tests, work functions were 0.2 eV too low on average and up to 0.7 (37 faces of 16 crystals), and five elements' mean surface energies within 21% of measurement; compounds' are untested."}, "notes": ["The slab has no spin, so any moment that Ni would take up at the face is left out.", "The surface stress is rough: in our test on one face of a metal, it went from 0.8 to 1.9 N/m with the mesh and the thickness.", "The cut isn't flat, but goes round some atoms.", "The slab's two sides differ, so its energy and stress are their means, and any pair of numbers is in the order of the terminations.", "The slab is bare and stoichiometric. A learned potential (PET-OMat) chose its cut and starting positions, from which r²SCAN relaxed it, with its middle held. A reconstruction may have been missed, and no other thickness was tried."], "structure": {"cell": {"a": 12.485, "b": 14.393, "c": 3.947}, "sites": [["Ca", "4g", 0.1593, 0.1824, 0], ["Ni", "4g", 0.0354, 0.5939, 0], ["Ni", "4g", 0.1542, 0.9038, 0], ["Al", "2a", 0, 0, 0], ["Al", "2d", 0, 0.5, 0.5], ["Al", "4g", 0.0982, 0.7464, 0], ["Al", "4g", 0.1589, 0.4552, 0], ["Al", "4h", 0.0252, 0.8678, 0.5], ["Al", "4h", 0.0473, 0.3205, 0.5], ["Al", "4h", 0.1614, 0.6195, 0.5], ["Al", "4h", 0.1667, 0.0106, 0.5], ["Al", "4h", 0.2378, 0.8273, 0.5]], "relaxed_in": "r²SCAN", "starting_structure": "a calculated one from the Materials Project", "slab": {"atoms": 88, "thickness_A": 18.9, "surface_cell": {"a": 3.95, "b": 19.05, "gamma": 90.0}}}, "values": {"mean_surface_energy_J_per_m2": 1.2, "work_function_eV": [3.97, 4.12], "mean_tensile_surface_stress_averaged_over_directions_N_per_m": 1.7, "outer_atoms_move_out_from_slab_middle_A": [{"Al": -0.12}, {"Al": -0.17}]}, "ground_state": {"method": "r²SCAN", "program": "dft", "energy_above_hull_meV_per_atom": 0, "magnetic_order": "none"}, "notes_on_the_results": {"notes": ["The cut breaks 23.9 Al–Al (2.66 to 3.14 Å), 19.9 Ca–Al (3.12 to 3.37 Å) and 4.0 Ni–Al (2.33 to 2.45 Å) bonds per nm², for the two new faces together.", "Another cut of this face gives 1.18 J/m², as the mean of its two sides."]}, "run_times": {"this_property": ["The learned potential PET-OMat, first guess at the structure, which DFT may not use (44 atoms): 16 s on 4 vCPUs (AMD EPYC).", "The learned potential PET-OMat, screening and relaxations of candidate slabs, 4 runs: from 55 s (at most 112 atoms, 1 face) to 3.6 min (at most 200 atoms, 8 faces) on 16 vCPUs, summing to 7.6 min.", "r²SCAN relaxation in a fixed cell, 4 runs (cell with vacuum, 5 steps): from 53 s (44 atoms, 30 k-points) to 3.6 min (88 atoms, 20 k-points) on 16 vCPUs (AMD EPYC), summing to 8.6 min.", "r²SCAN single point, 7 runs: from 41 s (44 atoms, 350 k-points) to 2.6 min (88 atoms, 42 k-points, cell with vacuum) on 16 vCPUs (AMD EPYC), summing to 11 min.", "Together these used 7.2 vCPU-hours.", "These runs were for 4 cuts of its faces together."]}}